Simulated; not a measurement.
{"formula": "GdMnO3", "space_group": "Pnma", "property": "relaxed structure and ground state", "method": {"name": "r²SCAN+U (U = 1.7 eV on Mn)", "program": "dft", "in_general": "The crystal is relaxed with density functional theory in a plane-wave PAW code, using r²SCAN+U, with spin. That is r²SCAN, a meta-GGA functional, with Dudarev's U of 1.4 eV on Ti, 1 eV on V, 1 eV on Cr, 1.7 eV on Mn, 2.5 eV on Fe, 2.3 eV on Co, 2.4 eV on Ni, 2.7 eV on Mo and 3 eV on W. DFT starts from a learned potential's guess (PET-MAD or PET-OMat) where that lies near the starting structure, and from the starting structure too where the guess goes far. A few collinear magnetic orders are tried wherever a moment survives, and the relaxation keeps the starting symmetry unless such an order, or an order of the orbitals, lowers it. All this is at 0 K, for perfectly ordered crystals, without zero-point energy, spin–orbit coupling or long-range dispersion forces. Each U acts on the metal's d orbitals, made orthogonal to its neighbours' orbitals. Shinagawa et al. fitted the values to oxides' enthalpies and cathodes' voltages (2026, arXiv:2611.35542), and we refitted V's and Fe's to measured enthalpies, since theirs act on other orbitals and are too strong on these. With a U the d electrons can settle in several states. So where a magnetic ion's electrons have a choice of orbitals, or a magnet has little or no gap, the DFT code searches for the lowest state within the cell. Where its orbitals have less symmetry than the crystal, the atoms are free to follow. Bonding puts some charge into orbitals that are formally empty, most often under 0.4 of an electron for each orbital and spin, but up to about 0.75 in those that point at the anions around trivalent or tetravalent Mn or Ni. So a d shell's printed occupations add up to more than its ion's count, by about 0.3 for a divalent ion in an oxide, 1 for a trivalent one, 2 for a tetravalent one, and 2 to 4.5 where it is formally empty.", "caveats": ["The reference energies of O₂, F₂, Cl₂ and each metal with a U, and most values of U, were fitted to measured formation enthalpies, which may have included this crystal's."]}, "caution": "Some of these results are doubtful; see the notes after them.", "values": {"volume_Å3_per_atom": 11.66, "density_g_per_cm3": 7.41, "formation_energy_eV_per_atom": -2.985, "band_gap_eV": 0.47, "least_direct_gap_eV": 0.47, "magnetic_order": "ferrimagnetic", "net_spin_moment_μB_per_formula_unit": 3.0, "largest_atomic_spin_moment_μB": 6.85}, "structure": {"cell": {"a": 5.855, "b": 7.462, "c": 5.339}, "sites": [["Gd", "4c", 0.079, 0.25, 0.4832], ["Mn", "4a", 0, 0, 0], ["O", "4c", 0.4665, 0.25, 0.6061], ["O", "8d", 0.176, 0.5513, 0.7061]], "relaxed_in": "r²SCAN+U (U = 1.7 eV on Mn)", "starting_structure": "a measured one from the Crystallography Open Database", "before_relaxation": {"space_group": "Pnma", "cell": {"a": 5.866, "b": 7.431, "c": 5.318}, "sites": [["Gd", "4c", 0.0807, 0.25, 0.4834], ["Mn", "4a", 0, 0, 0], ["O", "4c", 0.471, 0.25, 0.603], ["O", "8d", 0.1754, 0.5508, 0.7057]]}}, "measured": ["Measured at an unlisted temperature: a = 5.866 Å, b = 7.431 Å and c = 5.318 Å (Mori et al., Materials Letters 54, 238, 2002; COD 1531806). The relaxed volume is 0.6% larger. In the measured cell, the relaxed fractional coordinates put every atom within 0.04 Å of its measured place."], "notes_on_the_results": {"notes": ["Relaxed GdMnO₃: space group Pnma, 20 atoms in the primitive cell, 11.66 Å³ per atom, 7.41 g/cm³", "Neighbours: Gd has 8 O at 2.29 to 2.61 Å [1 more O at 3.21 Å]. Mn has 6 O (2 at 1.92, 2 at 1.96 and 2 at 2.23 Å) [MnO₆ octahedron, uneven bonds, angles 86 to 94°]. O1 has 2 Mn at 1.96 Å (144° apart) and 2 Gd at 2.29 and 2.36 Å. O2 has 2 Mn at 1.92 and 2.23 Å and 3 Gd (1 at 2.33, 1 at 2.54 and 1 at 2.61 Å). The shortest Gd–Mn distance is 3.09 Å, Mn–Mn 3.73 Å and Gd–Gd 3.84 Å.", "Formation energy: −2.985 eV per atom, from ferromagnetic hcp Gd (space group P6_3/mmc), Mn's fitted energy and O₂'s fitted energy.", "Magnetism: ferrimagnetic, with a net moment of 3.00 μB per formula unit (μ₀M = 0.599 T). Spins are opposed in all of the Gd–Mn pairs at 3.09 Å and in all at 3.22 Å. The pairs of Mn spins that O bridges at over 140° are Mn–O–Mn at 3.73 Å (144°) and 3.96 Å (146°). The moments within atomic spheres, whose radii are about 0.4 of each atom's shortest bond and so grow with it, are Gd 6.85, Mn −3.35, O2 −0.05 μB.", "This is the lowest state found from 37 collinear starts. On the structure relaxed from parallel spins, rougher runs with fewer k-points give the states these energies in meV per Gd or Mn atom, by the share of pairs that are opposed: this order (none of Mn–Mn at 3.73 Å, none at 3.96 Å, none of Gd–Gd at 3.85 Å, none at 4.09 Å and all of Gd–Mn at 3.09 Å), −11.3; none of Mn–Mn at 3.73 Å, none at 3.96 Å, half of Gd–Gd at 3.85 Å, half at 4.09 Å and 3/4 of Gd–Mn at 3.09 Å, −8.9; none of Mn–Mn at 3.73 Å, none at 3.96 Å, all of Gd–Gd at 3.85 Å, all at 4.09 Å and half of Gd–Mn at 3.09 Å, −6.4; parallel, 0; all of Mn–Mn at 3.73 Å, all at 3.96 Å, all of Gd–Gd at 3.85 Å, all at 4.09 Å and half of Gd–Mn at 3.09 Å, +20. With the full k-points, and relaxed only where that promised a gain, this state lies 11.3 meV per Gd or Mn atom below parallel spins. Relaxing this order promised next to no gain, so its structure is the one to which the parallel start relaxed. The list leaves out further states, from −6.1 up.", "Occupations of the d shells' natural orbitals, out of 1 for each spin, with U = 1.7 eV on Mn: Mn, majority 1.00, 0.99 × 2, 0.96, 0.50 and minority 0.24, 0.14, 0.09, 0.08, 0.06.", "These electrons may settle in several states, and this is the lowest that a search found in this cell.", "Band gap (r²SCAN+U): 0.47 eV, direct, at a point near k = (0, 0, 0.16). Both edges belong to the minority spin. The conduction bands are as low at Γ, to within 0.01 eV. Here k is in the reciprocal axes of the conventional cell."]}, "run_times": {"this_calculation": ["r²SCAN+U single point, 45 runs (spin-polarised): from 11 s (20 atoms, 24 k-points, light settings) to 1.9 min (20 atoms, 72 k-points, light settings) on 4 vCPUs, summing to 30 min.", "r²SCAN+U search for the lowest filling of the orbitals, 2 runs (20 atoms, 18 k-points, spin-polarised, light settings): 27 to 28 s each on 4 vCPUs.", "r²SCAN+U relaxation (20 atoms, 72 k-points, spin-polarised, 6 steps): 26 s on 16 vCPUs (AMD EPYC).", "r²SCAN+U single point with band energies, 2 runs (20 atoms, 160 k-points, spin-polarised): 78 s (bands at 117 k-points) and 2.9 min (bands at 13 k-points) on 4 vCPUs.", "Together these used 2.5 vCPU-hours."]}}